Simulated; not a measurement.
{"formula": "NaCaBeSi2O6F", "space_group": "P2_12_12_1", "property": "orbital make-up of the electronic states", "method": {"name": "r²SCAN, with Löwdin's projections of the states", "program": "our DFT code", "known_error": "In our tests on 61 crystals, our DFT code and VASP agreed within 0.05 eV on a centre and 1 point on a share nine times in ten, but another choice of orbitals often changes a share by 10 to 60% of itself, and typically moves a centre by 0.1 eV, or by 0.3 for an early metal's d and 0.7 for a metal's p."}, "notes": ["Our DFT code projects the states on free atoms' orbitals, made orthogonal by Löwdin's method, and our own script averages over energy, so counts and shares are approximate.", "A shell's centre is the mean energy of the middle 80% of its filled states, over all its element's atoms, and its marks are the means around their 10% and 90% points. Its count includes its share of the bonds, so a formally empty shell has one too.", "What a shell has below the lowest energy that is counted, as in the 2s bands of N, O and F, is left out, so its count can be short.", "Energies are from the valence-band top, and states are counted down to −12 eV. A shell may have gaps between its marks, so its centre is a mean and needn't be a level. Weight in a distant band can pull a mark far out, and the centre too.", "The shares of the highest filled and the lowest empty state are means over any states that are degenerate with them. Those within 0.3 eV can differ, since a flatter band nearby can outweigh that state.", "The empty d shell of Ca is projected on for the shares, and not for the counts.", "The d shell of Ca is wide enough to take in part of the neighbours' states, so its weight in the filled states can be too high.", "The remaining notes are on the crystal's structure and ground state.", "The gap in r²SCAN is typically 20 to 30% too narrow, by our tests."], "caution": "Some of these results are doubtful; see the notes after them.", "structure": {"cell": {"a": 7.38, "b": 7.401, "c": 9.941}, "sites": [["Na", "4a", 0.1054, 0.183, 0.2454], ["Ca", "4a", 0.0781, 0.1452, 0.7609], ["Be", "4a", 0.1206, 0.8589, 0.5332], ["Si", "4a", 0.0984, 0.8579, 0.0242], ["Si", "4a", 0.2349, 0.4907, 0.9998], ["O", "4a", 0.0784, 0.4119, 0.903], ["O", "4a", 0.0906, 0.8546, 0.8643], ["O", "4a", 0.1011, 0.4141, 0.4107], ["O", "4a", 0.1458, 0.657, 0.0904], ["O", "4a", 0.1779, 0.6622, 0.5949], ["O", "4a", 0.244, 0.992, 0.0901], ["F", "4a", 0.1232, 0.8519, 0.3738]], "relaxed_in": "r²SCAN", "starting_structure": "a measured one from the Crystallography Open Database"}, "values": {"filled_shells": {"Si 3p": {"electrons_per_atom": 0.9, "centre_eV": -4.04, "lower_mark_eV": -6.2, "upper_mark_eV": -1.8}, "O 2p": {"electrons_per_atom": 5.2, "centre_eV": -2.26, "lower_mark_eV": -5.4, "upper_mark_eV": -0.4}, "F 2p": {"electrons_per_atom": 5.7, "centre_eV": -2.98, "lower_mark_eV": -4.2, "upper_mark_eV": -1.5}}, "shares_within_0.3_eV_of_the_valence_band_top_percent": {"O 2p": 96, "Ca 3d": 1, "Si 3p": 1, "the rest": 2}, "shares_within_0.3_eV_of_the_conduction_band_bottom_percent": {"Ca 3d": 4, "O 2p": 3, "Si 3p": 1, "the rest": 92}, "shares_of_the_highest_filled_state_percent": {"O 2p": 97, "Ca 3d": 1, "the rest": 2}, "shares_of_the_lowest_empty_state_percent": {"Ca 3d": 3, "O 2p": 1, "the rest": 95}}, "ground_state": {"method": "r²SCAN", "program": "our DFT code", "energy_above_hull_meV_per_atom": 0, "magnetic_order": "none"}, "notes_on_the_results": {"notes": ["The rest of the states lies in shells that aren't named, such as most elements' outer s, or in no orbital, as between the atoms. At the conduction-band bottom it is so large that the named shells are a poor description. Most metals' empty p shells aren't projected on, so their neighbours' counts and shares take in part of that weight."]}, "run_times": {"this_property": ["Our DFT code, r²SCAN single point with density of states, 2 runs (48 atoms, 48 k-points, 384-point k-mesh for the density of states): 2.6 to 3.4 min each on 16 vCPUs (AMD EPYC).", "Of these, the runs added for the analysis of the shells (methods run: r²SCAN) used 54 vCPU-minutes.", "Of these, the runs added for the analysis of the band edges (methods run: r²SCAN) used 42 vCPU-minutes.", "A calculation may also rest on runs that weren't added for it."]}}